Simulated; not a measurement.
{"formula": "Mn2Pd8In", "space_group": "C2/m", "property": "altermagnetism and spin splitting", "method": {"name": "r²SCAN", "program": "dft", "known_error": "Its classing of a given order agreed with a second analysis for all 137 antiferromagnets in our tests, so it is as sure as the calculated order and structure."}, "notes": ["In the calculated order, spins are opposed in all of the Mn–Mn pairs at 2.92 Å and in none at 4.01 Å. The real crystal's pattern can be another.", "The remaining notes are on the crystal's structure and ground state.", "r²SCAN can give a metal moments that are too large, or that the real one lacks, and can choose the wrong order."], "structure": {"cell": {"a": 14.06, "b": 4.012, "c": 6.185, "beta": 105.45}, "sites": [["Mn", "4i", 0.2753, 0, 0.3532], ["Pd", "4i", 0.0972, 0, 0.4627], ["Pd", "4i", 0.1818, 0, 0.9156], ["Pd", "4i", 0.356, 0, 0.8031], ["Pd", "4i", 0.4556, 0, 0.2744], ["In", "2a", 0, 0, 0]], "relaxed_in": "r²SCAN", "starting_structure": "a calculated one from the Alexandria database"}, "values": {"is_altermagnet": false, "largest_spin_moment_within_a_sphere_μB": 4.15}, "ground_state": {"method": "r²SCAN", "program": "dft", "energy_above_hull_meV_per_atom": 16, "magnetic_order": "antiferromagnetic"}, "notes_on_the_results": {"notes": ["It isn't an altermagnet, since an inversion takes one spin's atoms to the other's, which makes the two spins' bands the same at every k-point. None of the orders that were searched is one."]}}